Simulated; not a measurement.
{"formula": "CuNi2SbO6", "space_group": "R3", "property": "spontaneous polarisation and its reversal", "method": {"name": "r²SCAN+U (U = 2.4 eV on Ni), with a search for a non-polar structure from which the Berry phase could be followed, at 0 K", "program": "The DFT code, with our own scripts for that search", "known_error": "The search can miss a real ferroelectric, as in our tests it did NaNO₂, which reverses by turning its groups."}, "notes": ["The values leave out spin–orbit coupling.", "The remaining notes are on the crystal's structure and ground state.", "r²SCAN binds monovalent Cu in oxides too weakly against divalent Cu and the metal, by about 0.1 eV for each Cu atom in our test against measurement. So it makes Cu₂O unstable against CuO and Cu, though the real one is stable.", "r²SCAN+U can choose the wrong magnetic order, or give one to a crystal that really has none."], "caution": "The crystal's structure or ground state is in some doubt; see the notes after the results.", "structure": {"cell": {"a": 5.094, "c": 13.727}, "sites": [["Cu", "3a", 0, 0, 0], ["Ni", "3a", 0, 0, 0.2012], ["Ni", "3a", 0, 0, 0.705], ["Sb", "3a", 0, 0, 0.5021], ["O", "9b", 0.0092, 0.7012, 0.5994], ["O", "9b", 0.0135, 0.311, 0.101]], "relaxed_in": "r²SCAN+U (U = 2.4 eV on Ni)", "starting_structure": "a calculated one from the Alexandria database"}, "values": {"spontaneous_polarisation_μC_per_cm2": null, "switching_barrier_upper_bound_meV_per_atom": null, "polar_well_depth_upper_bound_meV_per_atom": null, "ideal_switching_field_upper_bound_MV_per_cm": null}, "ground_state": {"method": "r²SCAN+U", "program": "dft", "energy_above_hull_meV_per_atom": 52, "magnetic_order": "antiferromagnetic"}, "notes_on_the_results": {"notes": ["No polarisation is given. It would be the change from a non-polar structure that lies halfway between the crystal and a copy with its whole polarisation reversed. No such structure was found in the crystal's own cell that the atoms could reach by moving directly, without colliding. A non-polar structure that leads to no such copy may still lie nearby. Each atom is taken straight to a nearby place of its kind in the reversed copy, so routes on which a group turns far, and most on which layers slide, aren't tried. Nor are those in which spins turn over, or electrons hop between atoms.", "The remaining notes are on the crystal's structure and ground state.", "The crystal's relaxation began in space group P1 with 10 atoms in the primitive cell, and ended within 0.03 Å of the higher symmetry of space group R3.", "The crystal has moments on Cu, which has no U, and in our tests on such compounds the gap in r²SCAN+U was typically a third of HSE06's."]}}